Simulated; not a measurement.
{"formula": "KTlSiS3", "space_group": "C2/m", "property": "orbital make-up of the electronic states", "method": {"name": "r²SCAN+rVV10, with Löwdin's projections of the states", "program": "our DFT code", "known_error": "In our tests on 61 crystals, our DFT code and VASP agreed within 0.05 eV on a centre and 1 point on a share nine times in ten, but another choice of orbitals often changes a share by 10 to 60% of itself, and typically moves a centre by 0.1 eV, or by 0.3 for an early metal's d and 0.7 for a metal's p."}, "notes": ["Our DFT code projects the states on free atoms' orbitals, made orthogonal by Löwdin's method, and our own script averages over energy, so counts and shares are approximate.", "A shell's centre is the mean energy of the middle 80% of its filled states, over all its element's atoms, and its marks are the means around their 10% and 90% points. Its count includes its share of the bonds, so a formally empty shell has one too.", "Energies are from the valence-band top, and states are counted down to −17 eV. A shell may have gaps between its marks, so its centre is a mean and needn't be a level. Weight in a distant band can pull a mark far out, and the centre too.", "The shares of the highest filled and the lowest empty state are means over any states that are degenerate with them. Those within 0.3 eV can differ, since a flatter band nearby can outweigh that state.", "The rest of the states lies in shells that aren't named, such as most elements' outer s, or in no orbital, as between the atoms. Most metals' empty p shells aren't projected on, so their neighbours' counts and shares take in part of that weight.", "These states are calculated without spin–orbit coupling, which would split Tl 6p.", "The remaining notes are on the crystal's structure and ground state.", "The gap in r²SCAN+rVV10 is typically 20 to 30% too narrow, by our tests."], "structure": {"cell": {"a": 12.579, "b": 6.614, "c": 9.118, "beta": 123.18}, "sites": [["K", "4i", 0.1997, 0, 0.8186], ["Tl", "4i", 0.399, 0, 0.6071], ["Si", "4i", 0.1124, 0, 0.1798], ["S", "4g", 0, 0.2443, 0], ["S", "4i", 0.1064, 0, 0.4035], ["S", "4i", 0.2948, 0, 0.2268]], "relaxed_in": "r²SCAN+rVV10", "starting_structure": "a calculated one from the Open Quantum Materials Database"}, "values": {"filled_shells": {"K 3p": {"electrons_per_atom": 6.0, "centre_eV": -13.21, "lower_mark_eV": -13.3, "upper_mark_eV": -12.9}, "Tl 6s": {"electrons_per_atom": 1.9, "centre_eV": -3.79, "lower_mark_eV": -5.6, "upper_mark_eV": -0.5}, "Tl 6p": {"electrons_per_atom": 0.9, "centre_eV": null, "lower_mark_eV": null, "upper_mark_eV": -0.8}, "Si 3p": {"electrons_per_atom": 2.2, "centre_eV": null, "lower_mark_eV": null, "upper_mark_eV": -2.7}, "S 3p": {"electrons_per_atom": 4.7, "centre_eV": -2.23, "lower_mark_eV": -5.5, "upper_mark_eV": -0.7}}, "shares_within_0.3_eV_of_the_valence_band_top_percent": {"S 3p": 66, "Tl 6s": 26, "Tl 6p": 4, "Si 3p": 1, "the rest": 3}, "shares_within_0.3_eV_of_the_conduction_band_bottom_percent": {"Tl 6p": 38, "S 3p": 20, "Si 3p": 8, "Tl 6s": 1, "the rest": 33}, "shares_of_the_highest_filled_state_percent": {"S 3p": 65, "Tl 6s": 28, "Tl 6p": 3, "Si 3p": 1, "the rest": 3}, "shares_of_the_lowest_empty_state_percent": {"Tl 6p": 38, "S 3p": 21, "Si 3p": 8, "the rest": 33}}, "ground_state": {"method": "r²SCAN+rVV10", "program": "our DFT code", "energy_above_hull_meV_per_atom": 0, "magnetic_order": "none"}, "notes_on_the_results": {"notes": ["Part of Tl 6p lies far down, among the s bands, which pull its lower mark down to −12.9 eV, and can pull its centre too, which comes out at −3.82 eV, so neither is given as a value.", "Part of Si 3p lies far down, among the s bands, which pull its lower mark down to −12.9 eV, and can pull its centre too, which comes out at −6.78 eV, so neither is given as a value.", "The highest energy at which K 3p holds most of the states is −13.12 eV, and the next band begins 0.10 eV above that.", "The remaining notes are on the crystal's structure and ground state.", "The crystal's relaxation began in space group P-1 with 12 atoms in the primitive cell, and ended within 0.03 Å of the higher symmetry of space group C2/m."]}, "run_times": {"this_property": ["Our DFT code, r²SCAN+rVV10 single point with density of states (12 atoms, 80 k-points, 720-point k-mesh for the density of states): 59 s on 16 vCPUs (Intel Xeon)."]}}